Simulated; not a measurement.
{"series": "Monolayers with Nb as an interstitial", "what_changes": "the host", "about": "These values are gathered from the members' own records, and the series may have further members that aren't given here. A pair of members is compared in the methods that have both. The methods disagree on it if two put it in opposite orders, each by more than any stated margin, and it's otherwise too close to tell if one is within that margin. Signs are counted likewise. A percentage is null where the mean size is within the margin. Agreement between methods doesn't show that they're right.", "quantities": [{"quantity": "the neutral defect's formation energy, with every element from its own phase, in eV", "methods_and_checks": ["Plane-wave DFT, of single defects or pairs in free-standing monolayers, in cells of 72 to 252 sites at Γ, with no spin–orbit coupling. Each charge's lowest shape and spin was searched for, and charged cells are corrected to a lone defect. HSE06, r²SCAN+rVV10 and rev-vdW-DF2 are relaxed on their own lattices. The screened hybrid, whose exact exchange follows the sheet's screening, is a single point on HSE06's structure. X_Y is X on a site of Y, v a vacancy, ad an adatom and i an interstitial. The levels missed their lab check, by about 15% of the gap against 12 that were measured on substrates, and ordered those no better than chance. HSE06's type of doping was right in 24 of 26 cases. No formation energy was checked against a measurement."], "members": [{"member": "Nb_i in MoS₂", "note": "At the charge 0 the same atoms were 1.9 eV lower as another defect, in HSE06, which isn't counted.", "HSE06": 4.26, "r²SCAN+rVV10": 4.15, "rev-vdW-DF2": 4.21}, {"member": "Nb_i in WS₂", "note": "At the charge 0 the same atoms were 2.1 eV lower as another defect, in HSE06, which isn't counted.", "HSE06": 5.18, "r²SCAN+rVV10": 5.15, "rev-vdW-DF2": 5.04}, {"member": "Nb_i in WSe₂", "note": "At the charge 0 the same atoms were 1.6 eV lower as another defect, in HSE06, which isn't counted.", "HSE06": 4.57, "r²SCAN+rVV10": 4.58, "rev-vdW-DF2": 4.66}, {"member": "Nb_i in MoSe₂", "note": "At the charge 0 the same atoms were 1.0 eV lower as another defect, in HSE06, which isn't counted.", "HSE06": 3.46, "r²SCAN+rVV10": 3.62, "rev-vdW-DF2": 3.78}, {"member": "Nb_i in MoTe₂", "note": "At the charge 0 the same atoms were 0.1 eV lower as another defect, in HSE06, which isn't counted.", "HSE06": 1.21, "r²SCAN+rVV10": 1.48, "rev-vdW-DF2": 1.66}, {"member": "Nb_i in InSe", "note": "At the charge 0 the same atoms were 0.6 eV lower as another defect, in HSE06, which isn't counted.", "HSE06": 2.97, "r²SCAN+rVV10": 3.25, "rev-vdW-DF2": 3.35}, {"member": "Nb_i in PtSe₂", "note": "The defect overlaps its images, so this value depends on the cell's size. In r²SCAN+rVV10 it moves by +0.13 eV from Γ to the zone's boundary. At the charge 0 the same atoms were 0.1 eV lower as another defect, in HSE06, which isn't counted.", "HSE06": 0.56, "r²SCAN+rVV10": 0.69, "rev-vdW-DF2": 0.79}, {"member": "Nb_i in SnS₂", "note": "At the charge 0 the same atoms were 1.9 eV lower as another defect, in HSE06, which isn't counted.", "HSE06": 0.74, "r²SCAN+rVV10": 1.05, "rev-vdW-DF2": 0.57}], "agreement": {"margin": 0.1, "all methods": {"on_each_member's_sign": {"agree": 8, "disagree": 0}, "on_each_pair's_order": {"agree": 27, "disagree": 1}}, "r²SCAN+rVV10 against HSE06": {"on_each_member's_sign": {"agree": 8, "disagree": 0}, "on_each_pair's_order": {"agree": 28, "disagree": 0}, "mean_difference": 0.128, "mean_absolute_difference_as_percent_of_the_mean_size": 5.7, "mean_absolute_difference_in_changes_between_members_as_percent_of_their_mean_size": 8.7}, "rev-vdW-DF2 against HSE06": {"on_each_member's_sign": {"agree": 8, "disagree": 0}, "on_each_pair's_order": {"agree": 27, "disagree": 1}, "mean_difference": 0.139, "mean_absolute_difference_as_percent_of_the_mean_size": 8.0, "mean_absolute_difference_in_changes_between_members_as_percent_of_their_mean_size": 13.4}}}, {"quantity": "the (+1/0) level, in eV above the middle of each method's own gap", "methods_and_checks": ["Plane-wave DFT, of single defects or pairs in free-standing monolayers, in cells of 72 to 252 sites at Γ, with no spin–orbit coupling. Each charge's lowest shape and spin was searched for, and charged cells are corrected to a lone defect. HSE06, r²SCAN+rVV10 and rev-vdW-DF2 are relaxed on their own lattices. The screened hybrid, whose exact exchange follows the sheet's screening, is a single point on HSE06's structure. X_Y is X on a site of Y, v a vacancy, ad an adatom and i an interstitial. The levels missed their lab check, by about 15% of the gap against 12 that were measured on substrates, and ordered those no better than chance. HSE06's type of doping was right in 24 of 26 cases. No formation energy was checked against a measurement."], "members": [{"member": "Nb_i in MoS₂", "note": "HSE06's gap is 2.22 eV. At the charge +1, r²SCAN+rVV10 has another shape or spin than HSE06, and rev-vdW-DF2 starts from that. At the charge +1 the same atoms were 1.4 eV lower as another defect, in r²SCAN+rVV10's rough search, which isn't counted. At the charge 0 the same atoms were 1.9 eV lower as another defect, in HSE06, which isn't counted.", "HSE06": -0.7, "screened hybrid": -0.65, "r²SCAN+rVV10": -0.68, "rev-vdW-DF2": -0.69}, {"member": "Nb_i in WS₂", "note": "HSE06's gap is 2.36 eV. At the charge +1 the same atoms were 0.5 eV lower as another defect, in HSE06, which isn't counted. At the charge 0 the same atoms were 2.1 eV lower as another defect, in HSE06, which isn't counted.", "HSE06": -0.78, "screened hybrid": -0.74, "r²SCAN+rVV10": -0.73, "rev-vdW-DF2": -0.79}, {"member": "Nb_i in WSe₂", "note": "HSE06's gap is 2.08 eV. At the charge +1 the same atoms were 1.2 eV lower as another defect, in r²SCAN+rVV10's rough search, which isn't counted. At the charge 0 the same atoms were 1.6 eV lower as another defect, in HSE06, which isn't counted.", "HSE06": 0.03, "screened hybrid": 0.04, "r²SCAN+rVV10": 0.04, "rev-vdW-DF2": 0.03}, {"member": "Nb_i in MoSe₂", "note": "HSE06's gap is 1.98 eV. At the charge 0 the same atoms were 1.0 eV lower as another defect, in HSE06, which isn't counted.", "HSE06": -0.09, "screened hybrid": -0.06, "r²SCAN+rVV10": -0.06, "rev-vdW-DF2": -0.05}, {"member": "Nb_i in MoTe₂", "note": "HSE06's gap is 1.57 eV. At the charge 0 the same atoms were 0.1 eV lower as another defect, in HSE06, which isn't counted.", "HSE06": -0.08, "screened hybrid": 0.0, "r²SCAN+rVV10": -0.01, "rev-vdW-DF2": 0.03}, {"member": "Nb_i in InSe", "note": "HSE06's gap is 2.27 eV. At the charge 0 the same atoms were 0.6 eV lower as another defect, in HSE06, which isn't counted.", "HSE06": 0.12, "screened hybrid": 0.14, "r²SCAN+rVV10": 0.01, "rev-vdW-DF2": -0.03}, {"member": "Nb_i in PtSe₂", "note": "HSE06's gap is 1.98 eV. At the charge 0 the same atoms were 0.1 eV lower as another defect, in HSE06, which isn't counted.", "HSE06": -0.11, "screened hybrid": -0.03, "r²SCAN+rVV10": -0.04, "rev-vdW-DF2": 0.03}, {"member": "Nb_i in SnS₂", "note": "HSE06's gap is 2.52 eV. At the charge 0 the same atoms were 1.9 eV lower as another defect, in HSE06, which isn't counted.", "HSE06": 0.32, "screened hybrid": 0.3, "r²SCAN+rVV10": 0.29, "rev-vdW-DF2": 0.25}], "agreement": {"margin": 0.1, "all methods": {"on_each_member's_sign": {"agree": 3, "disagree": 0, "too_close_to_tell": 5}, "on_each_pair's_order": {"agree": 17, "disagree": 0, "too_close_to_tell": 11}}, "screened hybrid against HSE06": {"on_each_member's_sign": {"agree": 4, "disagree": 0, "too_close_to_tell": 4}, "on_each_pair's_order": {"agree": 20, "disagree": 0, "too_close_to_tell": 8}, "mean_difference": 0.0362, "mean_absolute_difference_as_percent_of_the_mean_size": 14.8, "mean_absolute_difference_in_changes_between_members_as_percent_of_their_mean_size": 9.4}, "r²SCAN+rVV10 against HSE06": {"on_each_member's_sign": {"agree": 3, "disagree": 0, "too_close_to_tell": 5}, "on_each_pair's_order": {"agree": 17, "disagree": 0, "too_close_to_tell": 11}, "mean_difference": 0.0137, "mean_absolute_difference_as_percent_of_the_mean_size": 17.5, "mean_absolute_difference_in_changes_between_members_as_percent_of_their_mean_size": 15.5}, "rev-vdW-DF2 against HSE06": {"on_each_member's_sign": {"agree": 3, "disagree": 0, "too_close_to_tell": 5}, "on_each_pair's_order": {"agree": 17, "disagree": 0, "too_close_to_tell": 11}, "mean_difference": 0.00875, "mean_absolute_difference_as_percent_of_the_mean_size": 23.8, "mean_absolute_difference_in_changes_between_members_as_percent_of_their_mean_size": 25.3}}}, {"quantity": "the (0/-1) level, in eV above the middle of each method's own gap", "methods_and_checks": ["Plane-wave DFT, of single defects or pairs in free-standing monolayers, in cells of 72 to 252 sites at Γ, with no spin–orbit coupling. Each charge's lowest shape and spin was searched for, and charged cells are corrected to a lone defect. HSE06, r²SCAN+rVV10 and rev-vdW-DF2 are relaxed on their own lattices. The screened hybrid, whose exact exchange follows the sheet's screening, is a single point on HSE06's structure. X_Y is X on a site of Y, v a vacancy, ad an adatom and i an interstitial. The levels missed their lab check, by about 15% of the gap against 12 that were measured on substrates, and ordered those no better than chance. HSE06's type of doping was right in 24 of 26 cases. No formation energy was checked against a measurement."], "members": [{"member": "Nb_i in MoS₂", "note": "HSE06's gap is 2.22 eV. At the charge 0 the same atoms were 1.9 eV lower as another defect, in HSE06, which isn't counted.", "HSE06": 0.24, "screened hybrid": 0.27, "r²SCAN+rVV10": 0.29, "rev-vdW-DF2": 0.25}, {"member": "Nb_i in WS₂", "note": "HSE06's gap is 2.36 eV. At the charge 0 the same atoms were 2.1 eV lower as another defect, in HSE06, which isn't counted.", "HSE06": 0.21, "screened hybrid": 0.24, "r²SCAN+rVV10": 0.23, "rev-vdW-DF2": 0.17}, {"member": "Nb_i in WSe₂", "note": "HSE06's gap is 2.08 eV. At the charge 0 the same atoms were 1.6 eV lower as another defect, in HSE06, which isn't counted. At the charge -1 the same atoms were 0.8 eV lower as another defect, in r²SCAN+rVV10's rough search, which isn't counted.", "HSE06": 0.54, "screened hybrid": 0.64, "r²SCAN+rVV10": 0.62, "rev-vdW-DF2": 0.57}, {"member": "Nb_i in MoSe₂", "note": "HSE06's gap is 1.98 eV. At the charge 0 the same atoms were 1.0 eV lower as another defect, in HSE06, which isn't counted.", "HSE06": 0.73, "screened hybrid": 0.79, "r²SCAN+rVV10": 0.78, "rev-vdW-DF2": 0.79}, {"member": "Nb_i in MoTe₂", "note": "HSE06's gap is 1.57 eV. At the charge 0 the same atoms were 0.1 eV lower as another defect, in HSE06, which isn't counted.", "HSE06": 0.3, "screened hybrid": 0.42, "r²SCAN+rVV10": 0.39, "rev-vdW-DF2": 0.38}, {"member": "Nb_i in InSe", "note": "HSE06's gap is 2.27 eV. At the charge 0 the same atoms were 0.6 eV lower as another defect, in HSE06, which isn't counted.", "HSE06": 1.09, "screened hybrid": 1.12, "r²SCAN+rVV10": 0.92, "rev-vdW-DF2": 0.87}, {"member": "Nb_i in PtSe₂", "note": "HSE06's gap is 1.98 eV. At the charge 0 the same atoms were 0.1 eV lower as another defect, in HSE06, which isn't counted.", "HSE06": 0.97, "screened hybrid": 0.95, "r²SCAN+rVV10": 0.86, "rev-vdW-DF2": 0.8}, {"member": "Nb_i in SnS₂", "note": "HSE06's gap is 2.52 eV. At the charge 0 the same atoms were 1.9 eV lower as another defect, in HSE06, which isn't counted. At the charge -1 the same atoms were 0.4 eV lower as another defect, in r²SCAN+rVV10's rough search, which isn't counted.", "HSE06": 1.5, "screened hybrid": 1.58, "r²SCAN+rVV10": 1.23, "rev-vdW-DF2": 0.9}], "agreement": {"margin": 0.1, "all methods": {"on_each_member's_sign": {"agree": 8, "disagree": 0}, "on_each_pair's_order": {"agree": 20, "disagree": 0, "too_close_to_tell": 8}}, "screened hybrid against HSE06": {"on_each_member's_sign": {"agree": 8, "disagree": 0}, "on_each_pair's_order": {"agree": 25, "disagree": 0, "too_close_to_tell": 3}, "mean_difference": 0.0538, "mean_absolute_difference_as_percent_of_the_mean_size": 8.4, "mean_absolute_difference_in_changes_between_members_as_percent_of_their_mean_size": 9.8}, "r²SCAN+rVV10 against HSE06": {"on_each_member's_sign": {"agree": 8, "disagree": 0}, "on_each_pair's_order": {"agree": 23, "disagree": 0, "too_close_to_tell": 5}, "mean_difference": -0.0325, "mean_absolute_difference_as_percent_of_the_mean_size": 15.1, "mean_absolute_difference_in_changes_between_members_as_percent_of_their_mean_size": 27.6}, "rev-vdW-DF2 against HSE06": {"on_each_member's_sign": {"agree": 8, "disagree": 0}, "on_each_pair's_order": {"agree": 20, "disagree": 0, "too_close_to_tell": 8}, "mean_difference": -0.106, "mean_absolute_difference_as_percent_of_the_mean_size": 21.7, "mean_absolute_difference_in_changes_between_members_as_percent_of_their_mean_size": 44.0}}}]}